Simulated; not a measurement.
{"formula": "AgGaO2", "space_group": "P6_3/mmc", "property": "lattice thermal conductivity", "of": {"temperature_K": 300}, "method": {"name": "the phonons' Boltzmann equation with three-phonon, four-phonon and isotope scattering, and wave-like tunnelling between branches, on forces from r²SCAN", "program": "The DFT code, phono3py 4.13 and FourPhonon 1.3, with our own scripts for the force constants", "known_error": "In our test of r²SCAN near 300 K on 44 crystals that are bonded in three dimensions, it lay typically 13% above single crystals' measured values and 50% above polycrystals', and one in ten was off by a factor of 2."}, "notes": ["The conductivity is a mean over directions, for the perfect lattice as it is at 0 K, whether or not that survives to this temperature.", "The force constants were fitted to the forces in 78 randomly displaced supercells, with Born charges found by perturbation theory with r²SCAN.", "The strongest bonds set the cubic forces' share, which says little of a loosely held atom.", "The carriers' medians are weighted by the heat that each mode carries, and that of the free path needn't be the product of the other two. These medians follow whichever modes still carry the heat, so more scattering can raise them.", "Branches are counted from the lowest at each wavevector.", "The phonons' mesh has 1,445 wavevectors, and a listed mode's share of the heat is that of all its equivalent wavevectors together. The modes nearest Γ also stand for the longer waves that the mesh misses, so their shares, and those of the lowest frequencies, depend on the mesh.", "Tunnelling between branches is in the conductivity, and is left out of the shares of the heat and of the medians.", "The grains' walls are taken to scatter every phonon. The values by axis within one grain include tunnelling.", "The crystal is taken as perfectly ordered, and any mixing of its elements on one kind of site, as in a solid solution, would usually lower the conductivity, and greatly if their masses differ widely.", "Wavevectors q are in the reciprocal axes of the conventional cell.", "The remaining notes are on the crystal's structure and ground state.", "r²SCAN puts Cu's and Ag's filled d levels too high, so such a compound's gap is typically 0.8 to 1.5 eV too narrow, and can close."], "caution": "Some of these results are doubtful; see the notes after them.", "structure": {"cell": {"a": 2.984, "c": 12.418}, "sites": [["Ag", "2c", "1/3", "2/3", 0.25], ["Ga", "2a", 0, 0, 0], ["O", "4f", "1/3", "2/3", 0.0808]], "relaxed_in": "r²SCAN", "starting_structure": "a calculated one from the Open Quantum Materials Database"}, "values": {"conductivity_W_per_m_K": 23, "conductivity_by_axis_W_per_m_K": {"a": 21, "b": 21, "c": 29}, "isotopically_pure_conductivity_W_per_m_K": 24, "conductivity_in_100_nm_grains_W_per_m_K": 15, "conductivity_by_axis_within_one_100_nm_grain_W_per_m_K": {"a": 15, "b": 15, "c": 15}, "frequency_below_which_heat_is_carried_in_100_nm_grains_cm-1": {"50%": 116, "90%": 261}, "percent_of_heat_by_the_lowest_three_branches_in_100_nm_grains": 24, "lattice_thermal_diffusivity_mm2_per_s": 8.5, "isochoric_heat_capacity_MJ_per_m3_K": 2.75, "heat_carriers": {"median_free_path_nm": 47, "median_speed_km_per_s": 3.6, "median_lifetime_ps": 13, "percent_of_heat_capacity_that_carries_half_the_heat": 3.1}, "frequency_below_which_heat_is_carried_cm-1": {"50%": 90, "90%": 223}, "percent_of_heat_by_frequency_cm-1": {"0 to 50": 24, "50 to 100": 31, "100 to 150": 23, "150 to 200": 9, "200 to 250": 5, "250 to 300": 3, "over 300": 5}, "percent_of_heat_by_branch": {"1": 12, "2": 11, "3": 8, "4": 9, "5": 10, "6": 11, "7 to 24": 39}, "modes_that_carry_the_most_heat": [{"branch": 4, "at": "q = (1/17, 0, 1/5)", "equivalent_wavevectors": 12, "frequency_cm-1": 48, "speed_km_per_s": 5.2, "lifetime_ps": 52, "percent_of_heat": 3.4}, {"branch": 2, "at": "q = (2/17, 0, 1/5)", "equivalent_wavevectors": 12, "frequency_cm-1": 46, "speed_km_per_s": 5.4, "lifetime_ps": 40, "percent_of_heat": 2.2}, {"branch": 5, "at": "q = (0, 0, 1/5)", "equivalent_wavevectors": 2, "frequency_cm-1": 42, "speed_km_per_s": 7.8, "lifetime_ps": 100, "percent_of_heat": 2.2}, {"branch": 2, "at": "q = (1/17, 1/17, 1/5)", "equivalent_wavevectors": 12, "frequency_cm-1": 43, "speed_km_per_s": 5.5, "lifetime_ps": 36, "percent_of_heat": 2.1}, {"branch": 1, "at": "q = (2/17, 1/17, 1/5)", "equivalent_wavevectors": 24, "frequency_cm-1": 51, "speed_km_per_s": 4.7, "lifetime_ps": 27, "percent_of_heat": 2.1}, {"branch": 1, "at": "q = (1/17, 0, 0)", "equivalent_wavevectors": 6, "frequency_cm-1": 12, "speed_km_per_s": 1.7, "lifetime_ps": 350, "percent_of_heat": 1.5}, {"branch": 6, "at": "q = (2/17, 0, 2/5)", "equivalent_wavevectors": 12, "frequency_cm-1": 86, "speed_km_per_s": 5.5, "lifetime_ps": 26, "percent_of_heat": 1.3}, {"branch": 6, "at": "q = (1/17, 1/17, 2/5)", "equivalent_wavevectors": 12, "frequency_cm-1": 85, "speed_km_per_s": 5.4, "lifetime_ps": 25, "percent_of_heat": 1.3}], "heat_capacity_weighted_anharmonic_linewidth_percent_of_frequency": 1.5, "cubic_forces_at_classical_thermal_displacements_percent_of_harmonic": 17, "four_phonon_percent_of_heat_carrying_phonons_scattering": 12, "tunnelling_percent_of_conductivity": 1}, "ground_state": {"method": "r²SCAN", "program": "dft", "energy_above_hull_meV_per_atom": 0, "magnetic_order": "none"}, "notes_on_the_results": {"notes": ["The conductivity would be 23% higher without four-phonon scattering, and 2% lower in the relaxation-time approximation.", "Our own correction for the longest sound waves, which phono3py's mesh samples poorly, gives 5% of the conductivity.", "By the fitted force constants, the lowest optical mode at Γ is 34 cm⁻¹, moving the atoms mostly perpendicular to c, with 70% of its kinetic energy on Ga and 30% on O; and the lowest mode of the waves that double the cell, at A, is 20 cm⁻¹, moving the atoms mostly perpendicular to c, with 41% of its kinetic energy on Ga, 40% on Ag and 19% on O. Under 40 cm⁻¹ the fit can be off by tens of cm⁻¹, and can hide a weak instability. A mode can be low because its atoms are heavy, so these shares needn't show which atom is held most loosely.", "A separate calculation of its harmonic spectrum, by frozen waves, found no imaginary mode at its own wavevectors."]}, "run_times": {"this_property": ["Drawing of randomly displaced supercells: 1 s on 4 vCPUs (AMD EPYC).", "r²SCAN single point, 64 runs: from 8 s (40 atoms, 16 k-points) to 17 s (40 atoms, 24 k-points) on 16 vCPUs (AMD EPYC), summing to 13 min.", "r²SCAN single point, 18 runs: from 21 s (24 atoms, 24 k-points) to 32 s (24 atoms, 32 k-points) on 4 vCPUs (AMD EPYC), summing to 8.0 min.", "r²SCAN DFPT permittivity and Born charges with their ground state (8 atoms, 243 k-points, further k-points of its own for the field's response): 27 s on 4 vCPUs (AMD EPYC).", "phono3py and FourPhonon, phonon Boltzmann transport with three-phonon scattering and randomly sampled four-phonon processes, after a fit of force constants to given forces (8 atoms, 1,445 three-phonon q-points): 5.4 min on 16 vCPUs (AMD EPYC).", "Together these used 5.5 vCPU-hours."]}}